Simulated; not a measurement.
{"material": "amorphous Al₆₃Y₃₇ oxide", "family": "silicate glasses and oxynitrides", "design": {"base": "Al", "second": "Y", "second_percent": 37, "third": null, "third_percent": 0, "fourth": null, "fourth_percent": 0, "nitrogen": 0}, "nominal_atomic_percent": {"Al": 25.2, "O": 60.0, "Y": 14.8}, "method": "One cell of this glass, which learned potentials quenched from the melt and DFT then relaxed. One cell's values scatter about the glass's. Springs kept the hot anions from pairing. So fast a quench leaves more disorder than a real glass has, and the composition may really crystallise or unmix. VASP then calculated the cells in r²SCAN+rVV10 at one k-point, without spin. A learned potential proposes how the ions follow a strain or a field, and directions in which it slides are pinned. That can leave one cell's modulus a fifth too high. The moduli are Voigt's averages, an upper bound. Neighbours are counted within 1.32 times the cation's usual distance to its three nearest anions, and their means are over the cations. The mean bond length averages each kind of bond's median. The formation energy is from the elements' crystals and molecules, with no correction. The electrons' responses are plain r²SCAN's. The spectrum is of independent electrons on a finer mesh, with the empty bands raised by HSE06's shift. Tauc's line is fitted where α is 30,000 to 200,000 per cm, and no gap is given where it ends well below the cells' lowest transitions. The index is at 633 nm, from ε∞ in a finite field, with that spectrum's dispersion.", "check_against_measurements": {"summary": "Against measurements on dense films and bulk glasses of oxides and oxynitrides, this method's mean error, and its root-mean-square error in a change, were: density 1% low and 5% (45 cases); Young's modulus 18% low and 21% (29 cases); index 1% high and 3% (34 cases); dielectric constant κ 3% low and 37% (76 cases); Tauc gap 13% low and 23% (31 cases, and 1 with no value). Over amorphous materials of all sorts, they were 1% high and 2% for 50 bond lengths, and 1% high and 13% for 53 coordination numbers. No formation energy or thermal conductivity was compared.", "properties": {"density": {"bar": "met", "least_change_taken_as_resolved": "12%"}, "Young's modulus": {"bar": "missed, with an error in a change of 21% (23% among films), against a bar of 11% and 64% for predicting no change", "least_change_taken_as_resolved": "26%"}, "refractive index": {"bar": "missed, with an error in a change of 4.1% among films, against a bar of 3.5% and 19% for predicting no change", "least_change_taken_as_resolved": "7%"}, "dielectric constant κ": {"bar": "missed, with an error in a change of 37% (45% among films), against a bar of 15% and 90% for predicting no change", "least_change_taken_as_resolved": "45%"}, "Tauc gap": {"bar": "missed, with an error in a change of 23%, against a bar of 9% and 39% for predicting no change", "least_change_taken_as_resolved": "26%"}, "mean bond length": {"bar": "missed, with an error in a change of 2.7% among films, against a bar of 2% and 22% for predicting no change", "least_change_taken_as_resolved": "4%"}, "mean coordination number": {"bar": "missed, with an error in a change of 13% (15% among films), against a bar of 10% and 69% for predicting no change", "least_change_taken_as_resolved": "17%"}}}, "atoms_in_the_cell": {"Al": 25, "O": 60, "Y": 15}, "density_g_per_cm3": 4.065, "youngs_modulus_gpa": 115.649, "mean_coordination": 5.1, "mean_bond_length_angstrom": 2.032, "formation_energy_ev_per_atom": -3.475, "static_dielectric_constant": 15.604, "refractive_index": 1.811, "tauc_gap_ev": 5.763, "bulk_modulus_gpa": 95.427, "shear_modulus_gpa": 44.548, "electronic_dielectric_constant": 3.214, "hse06_gap_between_levels_at_gamma_ev": 5.282, "failures": [], "structure_from_the_learned_potential": {"cubic_cell_side_angstrom": 10.662, "positions_angstrom": {"Al": [[2.227, 6.896, 7.158], [0.329, 3.047, 10.423], [2.401, 10.048, 3.212], [8.75, 4.674, 0.523], [7.459, 7.48, 6.692], [4.324, 7.229, 10.501], [3.1, 2.458, 0.754], [5.041, 0.899, 2.523], [7.101, 1.705, 4.536], [5.002, 3.924, 3.184], [6.006, 8.817, 2.201], [3.729, 9.726, 7.729], [0.505, 0.836, 1.467], [5.045, 7.138, 7.576], [8.043, 9.197, 4.206], [6.777, 9.905, 8.787], [7.361, 7.213, 9.538], [1.424, 7.192, 10.013], [9.008, 3.849, 5.557], [5.35, 2.208, 8.867], [5.165, 9.882, 4.848], [1.695, 7.592, 2.308], [4.093, 1.605, 6.065], [10.47, 3.766, 2.728], [2.526, 5.093, 1.505]], "O": [[7.67, 8.301, 2.631], [4.247, 4.503, 4.68], [10.052, 4.522, 10.053], [9.198, 4.867, 2.231], [10.356, 2.506, 1.41], [7.485, 8.845, 10.162], [6.021, 5.179, 2.465], [0.648, 7.869, 7.033], [3.83, 5.569, 0.087], [6.051, 6.481, 6.214], [6.828, 10.458, 4.706], [6.315, 8.58, 7.495], [10.608, 0.656, 6.767], [1.384, 3.872, 7.361], [4.338, 10.506, 6.269], [7.627, 3.309, 0.464], [7.438, 4.299, 4.822], [2.959, 8.034, 9.774], [5.701, 2.156, 5.682], [10.489, 1.95, 9.15], [3.774, 3.681, 1.933], [3.877, 0.98, 1.318], [8.335, 6.846, 8.081], [5.612, 6.82, 9.294], [2.099, 9.237, 1.628], [3.921, 2.169, 7.76], [8.446, 10.115, 8.03], [0.015, 8.216, 9.941], [5.849, 2.318, 3.147], [8.198, 7.694, 5.151], [9.752, 10.554, 1.052], [3.066, 6.436, 2.654], [1.585, 6.096, 8.655], [4.038, 0.051, 3.719], [1.413, 4.373, 2.808], [8.397, 1.445, 3.276], [2.132, 8.52, 4.067], [1.172, 0.655, 3.083], [4.885, 8.317, 1.024], [6.314, 10.542, 1.908], [3.606, 8.105, 7.012], [9.884, 5.514, 5.54], [2.2, 10.323, 8.392], [7.773, 6.103, 0.178], [4.865, 10.013, 9.048], [8.783, 3.867, 7.332], [8.419, 1.994, 5.715], [5.872, 3.888, 8.566], [4.379, 2.776, 10.218], [1.421, 6.443, 0.887], [1.713, 1.266, 0.257], [10.363, 3.233, 4.42], [2.48, 1.997, 5.536], [1.944, 3.757, 0.096], [3.904, 5.729, 7.373], [10.588, 7.566, 2.688], [9.699, 9.59, 4.423], [1.995, 6.229, 5.525], [6.74, 1.133, 9.037], [5.34, 8.411, 3.896]], "Y": [[8.683, 1.684, 7.876], [9.381, 8.435, 1.045], [10.166, 5.396, 7.871], [1.536, 1.701, 7.666], [3.122, 4.366, 8.825], [0.074, 7.568, 4.902], [3.878, 6.814, 4.53], [5.809, 4.524, 0.226], [10.199, 0.975, 4.654], [7.781, 5.96, 3.499], [10.519, 9.514, 8.15], [1.81, 4.073, 5.063], [5.847, 4.294, 6.407], [8.008, 1.286, 1.253], [3.178, 10.11, 10.567]]}}, "structure_relaxed_by_dft": {"cubic_cell_side_angstrom": 10.663, "positions_angstrom": {"Al": [[2.235, 6.879, 7.157], [0.327, 3.053, 10.432], [2.402, 10.052, 3.208], [8.754, 4.687, 0.527], [7.46, 7.491, 6.699], [4.321, 7.224, 10.518], [3.103, 2.46, 0.76], [5.04, 0.898, 2.522], [7.103, 1.704, 4.528], [5.015, 3.928, 3.175], [6.017, 8.819, 2.2], [3.729, 9.719, 7.728], [0.502, 0.84, 1.459], [5.044, 7.122, 7.588], [8.053, 9.209, 4.207], [6.77, 9.912, 8.796], [7.359, 7.226, 9.541], [1.425, 7.2, 10.007], [9.0, 3.85, 5.547], [5.353, 2.196, 8.882], [5.166, 9.873, 4.847], [1.694, 7.592, 2.31], [4.096, 1.591, 6.075], [10.471, 3.773, 2.734], [2.525, 5.095, 1.501]], "O": [[7.682, 8.319, 2.632], [4.259, 4.5, 4.676], [10.059, 4.533, 10.059], [9.2, 4.872, 2.236], [10.363, 2.515, 1.418], [7.487, 8.856, 10.166], [6.027, 5.193, 2.457], [0.655, 7.854, 7.031], [3.826, 5.564, 0.098], [6.063, 6.469, 6.236], [6.828, 10.458, 4.699], [6.305, 8.567, 7.524], [10.592, 0.672, 6.784], [1.382, 3.871, 7.36], [4.339, 10.494, 6.268], [7.632, 3.32, 0.464], [7.429, 4.281, 4.798], [2.969, 8.032, 9.775], [5.703, 2.141, 5.681], [10.476, 1.961, 9.161], [3.77, 3.682, 1.94], [3.868, 0.976, 1.323], [8.345, 6.864, 8.092], [5.611, 6.805, 9.313], [2.091, 9.24, 1.623], [3.929, 2.171, 7.763], [8.423, 10.116, 8.001], [0.024, 8.235, 9.931], [5.854, 2.317, 3.141], [8.185, 7.706, 5.152], [9.747, 10.561, 1.046], [3.064, 6.44, 2.651], [1.589, 6.096, 8.658], [4.042, 0.038, 3.716], [1.414, 4.38, 2.803], [8.406, 1.429, 3.272], [2.134, 8.52, 4.06], [1.171, 0.655, 3.076], [4.89, 8.32, 1.026], [6.314, 10.546, 1.904], [3.607, 8.094, 7.024], [9.845, 5.524, 5.533], [2.197, 10.318, 8.386], [7.787, 6.12, 0.18], [4.864, 10.043, 9.043], [8.774, 3.872, 7.325], [8.418, 2.001, 5.709], [5.881, 3.877, 8.568], [4.382, 2.779, 10.225], [1.42, 6.451, 0.88], [1.709, 1.278, 0.248], [10.367, 3.243, 4.426], [2.48, 1.979, 5.548], [1.945, 3.76, 0.097], [3.897, 5.72, 7.376], [10.586, 7.565, 2.686], [9.712, 9.59, 4.453], [1.995, 6.213, 5.524], [6.75, 1.131, 9.061], [5.345, 8.402, 3.894]], "Y": [[8.679, 1.692, 7.878], [9.387, 8.435, 1.035], [10.165, 5.399, 7.864], [1.526, 1.699, 7.686], [3.117, 4.357, 8.824], [0.07, 7.556, 4.899], [3.882, 6.806, 4.526], [5.818, 4.536, 0.195], [10.206, 0.975, 4.658], [7.781, 5.971, 3.504], [10.501, 9.507, 8.126], [1.837, 4.055, 5.053], [5.861, 4.278, 6.409], [8.0, 1.292, 1.242], [3.177, 10.115, 10.564]]}}, "run_times": ["melt and quench on the learned potential PET-MAD-S 1.6 (with VASP's single points, to correct its pressure), 5 runs (100 atoms): 5,876 to 6,685 s each on 4 vCPUs (AMD EPYC).", "r²SCAN+rVV10 relaxation in VASP, 6 runs (100 atoms): 300 to 1,142 s each on 16 vCPUs (AMD EPYC).", "r²SCAN response to a field in VASP, 4 runs (100 atoms): 1,409 to 1,456 s each on 16 vCPUs (AMD EPYC).", "r²SCAN+rVV10 force constants in VASP, 4 runs (100 atoms): 420 to 791 s each on 16 vCPUs (AMD EPYC, Intel Xeon).", "r²SCAN+rVV10 elastic constants in VASP, 6 runs (100 atoms): 864 to 1,068 s each on 16 vCPUs (AMD EPYC).", "HSE06 levels in VASP, 4 runs (100 atoms): 139 to 313 s each on 16 vCPUs (AMD EPYC).", "r²SCAN optical spectrum in VASP, 4 runs (100 atoms): 475 to 845 s each on 16 vCPUs (AMD EPYC).", "melt and quench on the learned potential PET-MAD-S 1.6 (100 atoms): 8,279 s on 4 vCPUs (AMD EPYC)."]}